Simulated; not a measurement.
{"formula": "Ca5Al2Sb6", "space_group": "Pbam", "property": "infrared spectrum", "method": {"name": "r²SCAN+rVV10, from the harmonic vibrations at Γ and the Born charges, with the response to a field in r²SCAN", "program": "dft", "known_error": "In our tests of r²SCAN on 200 measured infrared and Raman lines of 41 crystals, half of the frequencies were within 1.6% and nine in ten within 7%, soft ones worst, but no intensity was compared with a measurement."}, "notes": ["By symmetry, the optical modes are 12Ag + 12B1g + 6B2g + 6B3g, seen in Raman spectra alone; 6B1u + 13B2u + 13B3u, seen in infrared spectra alone; and 7Au, seen in neither.", "Only a few kinds of bond are examined in naming a mode's motion, so it may also stretch others.", "The lines are at their harmonic, transverse frequencies. Stability away from Γ wasn't calculated. Intensities are areas, averaged over directions and for a mole of the formula as it's written. A relative one has the largest as 100, and is null where symmetry forbids the line. Brackets give the direction of the field that is absorbed. Only the main shares of the kinetic energy are given.", "The values leave out spin–orbit coupling."], "caution": "The crystal's structure or ground state is in some doubt; see the notes after the results.", "values": {"infrared_active_lines": 32, "strongest_line_cm-1": 174, "its_intensity_km_per_mol": 859, "total_intensity_km_per_mol": 3874, "highest_polar_longitudinal_frequency_cm-1": 310, "lines": [{"frequency_cm-1": 40, "symmetry": "B3g", "relative_intensity": null, "raman_active": true, "kinetic_energy": "Sb 81%, Ca 17%"}, {"frequency_cm-1": 47, "symmetry": "B2g", "relative_intensity": null, "raman_active": true, "kinetic_energy": "Sb 83%"}, {"frequency_cm-1": 54, "symmetry": "B2u (∥ b)", "relative_intensity": 0, "raman_active": false, "kinetic_energy": "Sb 81%"}, {"frequency_cm-1": 54, "symmetry": "Au", "relative_intensity": null, "raman_active": false, "kinetic_energy": "Sb 79%"}, {"frequency_cm-1": 56, "symmetry": "Ag", "relative_intensity": null, "raman_active": true, "kinetic_energy": "Sb 79%"}, {"frequency_cm-1": 59, "symmetry": "B2g", "relative_intensity": null, "raman_active": true, "kinetic_energy": "Sb 88%"}, {"frequency_cm-1": 60, "symmetry": "B3g", "relative_intensity": null, "raman_active": true, "kinetic_energy": "Sb 88%"}, {"frequency_cm-1": 61, "symmetry": "B3u (∥ a)", "relative_intensity": 0, "raman_active": false, "kinetic_energy": "Sb 88%"}, {"frequency_cm-1": 61, "symmetry": "Au", "relative_intensity": null, "raman_active": false, "kinetic_energy": "Sb 83%, Ca 17%"}, {"frequency_cm-1": 63, "symmetry": "B1u (∥ c)", "relative_intensity": 0, "raman_active": false, "kinetic_energy": "Sb 86%"}, {"frequency_cm-1": 66, "symmetry": "Ag", "relative_intensity": null, "raman_active": true, "kinetic_energy": "Sb 81%"}, {"frequency_cm-1": 68, "symmetry": "B3u (∥ a)", "relative_intensity": 0, "raman_active": false, "kinetic_energy": "Sb 84%"}, {"frequency_cm-1": 69, "symmetry": "Au", "relative_intensity": null, "raman_active": false, "kinetic_energy": "Sb 76%, Ca 21%"}, {"frequency_cm-1": 74, "symmetry": "B1g", "relative_intensity": null, "raman_active": true, "kinetic_energy": "Sb 88%"}, {"frequency_cm-1": 75, "symmetry": "B1g", "relative_intensity": null, "raman_active": true, "kinetic_energy": "Sb 87%"}, {"frequency_cm-1": 76, "symmetry": "B2u (∥ b)", "relative_intensity": 0, "raman_active": false, "kinetic_energy": "Sb 88%"}, {"frequency_cm-1": 80, "symmetry": "B1g", "relative_intensity": null, "raman_active": true, "kinetic_energy": "Sb 80%"}, {"frequency_cm-1": 81, "symmetry": "Ag", "relative_intensity": null, "raman_active": true, "kinetic_energy": "Sb 83%"}, {"frequency_cm-1": 83, "symmetry": "B1u (∥ c)", "relative_intensity": 0, "raman_active": false, "kinetic_energy": "Sb 80%, Ca 20%"}, {"frequency_cm-1": 84, "symmetry": "B2u (∥ b)", "relative_intensity": 1, "raman_active": false, "kinetic_energy": "Sb 87%"}, {"frequency_cm-1": 84, "symmetry": "B3u (∥ a)", "relative_intensity": 0, "raman_active": false, "kinetic_energy": "Sb 83%, Ca 16%"}, {"frequency_cm-1": 88, "symmetry": "Ag", "relative_intensity": null, "raman_active": true, "kinetic_energy": "Sb 85%"}, {"frequency_cm-1": 89, "symmetry": "B2g", "relative_intensity": null, "raman_active": true, "kinetic_energy": "Sb 81%, Ca 19%"}, {"frequency_cm-1": 90, "symmetry": "B3u (∥ a)", "relative_intensity": 0, "raman_active": false, "kinetic_energy": "Sb 90%"}, {"frequency_cm-1": 98, "symmetry": "B3g", "relative_intensity": null, "raman_active": true, "kinetic_energy": "Sb 93%"}, {"frequency_cm-1": 104, "symmetry": "B2u (∥ b)", "relative_intensity": 4, "raman_active": false, "kinetic_energy": "Sb 53%, Ca 47%"}, {"frequency_cm-1": 107, "symmetry": "B1g", "relative_intensity": null, "raman_active": true, "kinetic_energy": "Sb 78%, Ca 19%"}, {"frequency_cm-1": 113, "symmetry": "Ag", "relative_intensity": null, "raman_active": true, "kinetic_energy": "Ca 79%, Sb 20%"}, {"frequency_cm-1": 116, "symmetry": "B2u (∥ b)", "relative_intensity": 0, "raman_active": false, "kinetic_energy": "Sb 84%, Ca 15%"}, {"frequency_cm-1": 118, "symmetry": "B3u (∥ a)", "relative_intensity": 5, "raman_active": false, "kinetic_energy": "Ca 55%, Sb 45%"}, {"frequency_cm-1": 120, "symmetry": "B2u (∥ b)", "relative_intensity": 35, "raman_active": false, "kinetic_energy": "Sb 54%, Ca 45%"}, {"frequency_cm-1": 124, "symmetry": "B1g", "relative_intensity": null, "raman_active": true, "kinetic_energy": "Ca 58%, Sb 39%"}, {"frequency_cm-1": 125, "symmetry": "B3u (∥ a)", "relative_intensity": 3, "raman_active": false, "kinetic_energy": "Ca 51%, Sb 47%"}, {"frequency_cm-1": 135, "symmetry": "Au", "relative_intensity": null, "raman_active": false, "kinetic_energy": "Ca 98%"}, {"frequency_cm-1": 136, "symmetry": "Ag", "relative_intensity": null, "raman_active": true, "kinetic_energy": "Sb 89%"}, {"frequency_cm-1": 136, "symmetry": "B1g", "relative_intensity": null, "raman_active": true, "kinetic_energy": "Sb 90%"}, {"frequency_cm-1": 142, "symmetry": "B1u (∥ c)", "relative_intensity": 1, "raman_active": false, "kinetic_energy": "Ca 86%"}, {"frequency_cm-1": 144, "symmetry": "B1u (∥ c)", "relative_intensity": 5, "raman_active": false, "kinetic_energy": "Ca 95%"}, {"frequency_cm-1": 146, "symmetry": "B3g", "relative_intensity": null, "raman_active": true, "kinetic_energy": "Ca 98%"}, {"frequency_cm-1": 151, "symmetry": "Ag", "relative_intensity": null, "raman_active": true, "kinetic_energy": "Sb 52%, Ca 48%"}, {"frequency_cm-1": 152, "symmetry": "B2g", "relative_intensity": null, "raman_active": true, "kinetic_energy": "Ca 87%"}, {"frequency_cm-1": 155, "symmetry": "B3u (∥ a)", "relative_intensity": 9, "raman_active": false, "kinetic_energy": "Ca 81%"}, {"frequency_cm-1": 155, "symmetry": "B1g", "relative_intensity": null, "raman_active": true, "kinetic_energy": "Sb 55%, Ca 44%", "motion": "stretches Sb–Sb"}, {"frequency_cm-1": 158, "symmetry": "Au", "relative_intensity": null, "raman_active": false, "kinetic_energy": "Ca 78%, Sb 22%"}, {"frequency_cm-1": 161, "symmetry": "B2u (∥ b)", "relative_intensity": 40, "raman_active": false, "kinetic_energy": "Ca 81%, Sb 17%"}, {"frequency_cm-1": 165, "symmetry": "B2g", "relative_intensity": null, "raman_active": true, "kinetic_energy": "Ca 79%, Sb 21%"}, {"frequency_cm-1": 170, "symmetry": "B2u (∥ b)", "relative_intensity": 20, "raman_active": false, "kinetic_energy": "Ca 86%"}, {"frequency_cm-1": 170, "symmetry": "B3g", "relative_intensity": null, "raman_active": true, "kinetic_energy": "Ca 77%, Sb 23%"}, {"frequency_cm-1": 170, "symmetry": "Au", "relative_intensity": null, "raman_active": false, "kinetic_energy": "Ca 75%, Sb 25%"}, {"frequency_cm-1": 174, "symmetry": "B3u (∥ a)", "relative_intensity": 71, "raman_active": false, "kinetic_energy": "Ca 80%, Sb 19%"}, {"frequency_cm-1": 174, "symmetry": "B1u (∥ c)", "relative_intensity": 100, "raman_active": false, "kinetic_energy": "Ca 72%, Sb 28%"}, {"frequency_cm-1": 176, "symmetry": "B2u (∥ b)", "relative_intensity": 7, "raman_active": false, "kinetic_energy": "Ca 84%"}, {"frequency_cm-1": 182, "symmetry": "Ag", "relative_intensity": null, "raman_active": true, "kinetic_energy": "Ca 55%, Sb 38%"}, {"frequency_cm-1": 184, "symmetry": "B1g", "relative_intensity": null, "raman_active": true, "kinetic_energy": "Ca 94%"}, {"frequency_cm-1": 185, "symmetry": "B3u (∥ a)", "relative_intensity": 13, "raman_active": false, "kinetic_energy": "Ca 86%"}, {"frequency_cm-1": 186, "symmetry": "Ag", "relative_intensity": null, "raman_active": true, "kinetic_energy": "Ca 56%, Sb 42%"}, {"frequency_cm-1": 190, "symmetry": "B1g", "relative_intensity": null, "raman_active": true, "kinetic_energy": "Ca 57%, Sb 39%"}, {"frequency_cm-1": 196, "symmetry": "B3u (∥ a)", "relative_intensity": 26, "raman_active": false, "kinetic_energy": "Ca 83%"}, {"frequency_cm-1": 200, "symmetry": "B1g", "relative_intensity": null, "raman_active": true, "kinetic_energy": "Ca 73%, Sb 18%"}, {"frequency_cm-1": 203, "symmetry": "B2u (∥ b)", "relative_intensity": 8, "raman_active": false, "kinetic_energy": "Ca 79%, Sb 16%"}, {"frequency_cm-1": 204, "symmetry": "Ag", "relative_intensity": null, "raman_active": true, "kinetic_energy": "Ca 82%"}, {"frequency_cm-1": 224, "symmetry": "B2u (∥ b)", "relative_intensity": 4, "raman_active": false, "kinetic_energy": "Ca 90%"}, {"frequency_cm-1": 225, "symmetry": "B3u (∥ a)", "relative_intensity": 3, "raman_active": false, "kinetic_energy": "Ca 76%"}, {"frequency_cm-1": 243, "symmetry": "B2u (∥ b)", "relative_intensity": 4, "raman_active": false, "kinetic_energy": "Al 76%", "motion": "stretches Al–Sb"}, {"frequency_cm-1": 244, "symmetry": "B3u (∥ a)", "relative_intensity": 12, "raman_active": false, "kinetic_energy": "Al 67%, Ca 25%", "motion": "stretches Al–Sb"}, {"frequency_cm-1": 250, "symmetry": "Ag", "relative_intensity": null, "raman_active": true, "kinetic_energy": "Al 73%, Ca 17%", "motion": "stretches Al–Sb"}, {"frequency_cm-1": 251, "symmetry": "B1g", "relative_intensity": null, "raman_active": true, "kinetic_energy": "Al 74%", "motion": "stretches Al–Sb"}, {"frequency_cm-1": 275, "symmetry": "Au", "relative_intensity": null, "raman_active": false, "kinetic_energy": "Al 86%", "motion": "stretches Al–Sb"}, {"frequency_cm-1": 276, "symmetry": "B3g", "relative_intensity": null, "raman_active": true, "kinetic_energy": "Al 87%", "motion": "stretches Al–Sb"}, {"frequency_cm-1": 276, "symmetry": "B1u (∥ c)", "relative_intensity": 43, "raman_active": false, "kinetic_energy": "Al 86%", "motion": "stretches Al–Sb"}, {"frequency_cm-1": 277, "symmetry": "B2g", "relative_intensity": null, "raman_active": true, "kinetic_energy": "Al 86%", "motion": "stretches Al–Sb"}, {"frequency_cm-1": 297, "symmetry": "B3u (∥ a)", "relative_intensity": 16, "raman_active": false, "kinetic_energy": "Al 88%", "motion": "stretches Al–Sb"}, {"frequency_cm-1": 299, "symmetry": "Ag", "relative_intensity": null, "raman_active": true, "kinetic_energy": "Al 87%", "motion": "stretches Al–Sb"}, {"frequency_cm-1": 308, "symmetry": "B2u (∥ b)", "relative_intensity": 16, "raman_active": false, "kinetic_energy": "Al 83%", "motion": "stretches Al–Sb"}, {"frequency_cm-1": 314, "symmetry": "B1g", "relative_intensity": null, "raman_active": true, "kinetic_energy": "Al 84%", "motion": "stretches Al–Sb"}]}, "structure": {"cell": {"a": 12.033, "b": 14.018, "c": 4.456}, "sites": [["Ca", "2a", 0, 0, 0], ["Ca", "4g", 0.0922, 0.2477, 0], ["Ca", "4g", 0.1742, 0.513, 0], ["Al", "4h", 0.169, 0.7117, 0.5], ["Sb", "4g", 0.1612, 0.8212, 0], ["Sb", "4h", 0.0241, 0.4002, 0.5], ["Sb", "4h", 0.1562, 0.0939, 0.5]], "relaxed_in": "r²SCAN+rVV10", "starting_structure": "a calculated one from the Materials Project"}, "ground_state": {"method": "r²SCAN+rVV10", "program": "dft", "energy_above_hull_meV_per_atom": 0, "magnetic_order": "none"}, "notes_on_the_results": {"notes": ["The Born charges, as means over directions and each element's atoms, are 2.35 for Ca, 1.85 for Al and −2.57 for Sb. A line's dipole needn't follow from the mean Born charges, since their principal values run from 1.40 to 3.28 for Ca, from 1.47 to 2.11 for Al and from −3.23 to −1.39 for Sb.", "The remaining notes are on the crystal's structure and ground state.", "The ground state's band edges weren't searched for again with spin–orbit coupling, so its gap with that may be too wide.", "In r²SCAN+rVV10, a gap as narrow as this crystal's is often half the real one, or less."]}, "run_times": {"this_property": ["r²SCAN+rVV10 finite-difference Γ-point phonons with their ground state (26 atoms, 81 k-points): 12 min on 16 vCPUs (AMD EPYC).", "r²SCAN DFPT permittivity and Born charges with their ground state (26 atoms, 81 k-points, 216-point k-mesh for the density and further k-points of its own for the field's response): 3.6 min on 16 vCPUs (AMD EPYC).", "Together these used 4.3 vCPU-hours."]}}